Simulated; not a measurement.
{"formula": "Rb2UO2Cl4·2H2O", "space_group": "P-1", "property": "phonon spectrum", "method": {"name": "harmonic phonons by finite displacements in r²SCAN", "program": "The DFT code for the forces and phonopy 4.13 for the interpolation, with our own scripts for the force constants and sums", "known_error": "In our tests of r²SCAN on insulators without moments, the highest optical frequency at Γ, without any longitudinal shift, was typically 1.3% from the measured one (91 crystals) and the entropy at 298 K 1.2% (62), with nine in ten within about 6 and 4%, but one soft polar mode was 30% too low."}, "notes": ["The force constants are from frozen waves at 8 distinct wavevectors, on a superlattice that is at least 13 Å across.", "The LO–TO splitting is from Born charges and ε∞ found by perturbation theory with r²SCAN.", "The optical frequencies at Γ are without the shift of the longitudinal modes.", "The sums over the modes are given whether or not the crystal survives to each temperature, and leave out anharmonicity and thermal expansion.", "An instability between the calculated wavevectors could be missed, as could a weak one to a uniform strain.", "The Debye temperature is that of a Debye spectrum with the same mean frequency, and can lie far from the usual one, which rests on the sound waves.", "The dispersion's lines are in the reciprocal axes of the conventional cell, and run from Γ up to the wave that doubles the primitive cell. A point with * is interpolated, which is least sure for the lowest branches, and can make a real mode imaginary. At ζ = 0 the longitudinal modes have their shift for that direction.", "Wavevectors q are in the reciprocal axes of the conventional cell.", "The vibrations are calculated without spin–orbit coupling, which can shift them with such heavy atoms.", "The remaining notes are on the crystal's structure and ground state.", "Where empty 5f levels set the gap, that in r²SCAN can be far narrower than a hybrid functional's, and we haven't tested it against measurement.", "With spin–orbit coupling a gap in r²SCAN is usually too narrow, so it needn't be nearer the real one than the gap without."], "structure": {"cell": {"a": 6.834, "b": 6.916, "c": 7.444, "alpha": 91.94, "beta": 100.98, "gamma": 118.91}, "sites": [["Rb", "2i", 0.4301, 0.7588, 0.2571], ["U", "1a", 0, 0, 0], ["O", "2i", 0.2497, 0.9836, 0.9882], ["O", "2i", 0.2502, 0.7701, 0.5767], ["H", "2i", 0.1017, 0.7586, 0.5691], ["H", "2i", 0.2536, 0.6684, 0.6615], ["Cl", "2i", 0.1692, 0.3831, 0.8588], ["Cl", "2i", 0.2074, 0.2236, 0.3431]], "relaxed_in": "r²SCAN", "starting_structure": "a measured one from the Crystallography Open Database"}, "values": {"has_imaginary_modes": false, "highest_frequency_cm-1": 3755, "optical_frequencies_at_gamma_cm-1": [46, 57, 58, 65, 69, 70, 71, 76, 81, 88, 97, 99, 106, 117, 123, 136, 141, 145, 179, 180, 200, 216, 225, 234, 240, 242, 259, 264, 337, 341, 405, 427, 483, 558, 839, 901, 1636, 1639, 3661, 3663, 3744, 3744], "highest_longitudinal_frequency_at_gamma_cm-1": 3755, "frequencies_at_zone_boundary_cm-1": {"q = (0, 0, 1/2)": [23, 32, 43, 44, 54, 59, 61, 64, 66, 68, 73, 83, 89, 97, 102, 109, 112, 130, 133, 141, 146, 176, 184, 199, 216, 230, 236, 238, 257, 259, 289, 340, 345, 407, 448, 494, 558, 839, 901, 1638, 1639, 3662, 3663, 3744, 3745], "q = (0, 1/2, 0)": [23, 32, 34, 37, 49, 56, 57, 63, 67, 71, 74, 85, 87, 97, 103, 112, 119, 125, 136, 139, 145, 177, 185, 198, 215, 227, 233, 237, 259, 262, 282, 326, 359, 403, 445, 484, 562, 843, 901, 1638, 1638, 3662, 3662, 3744, 3749], "q = (1/2, 1/2, 0)": [24, 35, 44, 48, 49, 62, 62, 66, 67, 68, 73, 80, 91, 100, 102, 110, 114, 128, 136, 141, 143, 176, 185, 198, 221, 226, 234, 242, 252, 259, 263, 333, 334, 404, 434, 491, 562, 830, 934, 1637, 1640, 3662, 3665, 3744, 3752], "q = (1/2, 1/2, 1/2)": [24, 34, 38, 43, 56, 57, 60, 66, 66, 73, 75, 86, 91, 98, 102, 116, 116, 121, 132, 141, 145, 177, 181, 204, 222, 231, 237, 242, 250, 259, 266, 332, 333, 407, 429, 489, 567, 827, 931, 1637, 1641, 3661, 3665, 3745, 3747], "q = (1/2, 0, 1/2)": [26, 31, 38, 46, 55, 55, 60, 67, 71, 74, 77, 80, 88, 102, 104, 110, 115, 124, 129, 139, 146, 177, 185, 198, 222, 234, 235, 246, 249, 258, 266, 319, 342, 409, 429, 490, 561, 827, 931, 1639, 1644, 3663, 3667, 3744, 3745], "q = (0, 1/2, 1/2)": [29, 37, 41, 42, 52, 54, 58, 62, 62, 66, 75, 80, 89, 98, 105, 114, 118, 125, 132, 142, 144, 178, 180, 199, 216, 234, 237, 242, 250, 266, 277, 327, 364, 402, 430, 485, 566, 844, 901, 1637, 1638, 3662, 3662, 3746, 3746], "q = (1/2, 0, 0)": [32, 39, 44, 47, 49, 57, 60, 66, 68, 70, 74, 83, 88, 99, 105, 109, 115, 120, 135, 142, 146, 176, 182, 203, 221, 227, 238, 240, 258, 259, 263, 320, 344, 412, 425, 484, 561, 828, 934, 1639, 1640, 3663, 3665, 3743, 3745]}, "dispersion_cm-1": {"(ζ, 0, 0)": {"ζ = 0": [0, 0, 0, 46, 57, 58, 65, 69, 71, 76, 81, 82, 90, 97, 102, 106, 117, 123, 136, 141, 148, 179, 180, 200, 216, 225, 234, 241, 257, 259, 265, 337, 350, 405, 431, 483, 558, 839, 920, 1639, 1639, 3663, 3664, 3744, 3745], "ζ = 1/4*": [21, 22, 33, 51, 54, 56, 60, 66, 70, 72, 79, 83, 90, 98, 103, 107, 116, 122, 135, 142, 146, 177, 181, 202, 218, 226, 236, 241, 256, 260, 264, 328, 347, 409, 429, 484, 559, 833, 927, 1639, 1640, 3663, 3664, 3744, 3745], "ζ = 1/2": [32, 39, 44, 47, 49, 57, 60, 66, 68, 70, 74, 83, 88, 99, 105, 109, 115, 120, 135, 142, 146, 176, 182, 203, 221, 227, 238, 240, 258, 259, 263, 320, 344, 412, 425, 484, 561, 828, 934, 1639, 1640, 3663, 3665, 3743, 3745]}, "(0, ζ, 0)": {"ζ = 0": [0, 0, 0, 46, 58, 60, 65, 69, 71, 71, 77, 81, 90, 97, 104, 106, 117, 123, 138, 141, 146, 179, 181, 200, 216, 225, 234, 242, 259, 259, 281, 337, 342, 405, 449, 490, 558, 839, 901, 1638, 1639, 3661, 3663, 3744, 3749], "ζ = 1/4*": [11, 20, 29, 44, 53, 59, 61, 65, 68, 71, 72, 83, 88, 99, 104, 108, 118, 125, 136, 141, 146, 178, 183, 199, 215, 226, 234, 239, 258, 262, 282, 329, 353, 404, 447, 487, 560, 841, 901, 1638, 1638, 3661, 3662, 3744, 3749], "ζ = 1/2": [23, 32, 34, 37, 49, 56, 57, 63, 67, 71, 74, 85, 87, 97, 103, 112, 119, 125, 136, 139, 145, 177, 185, 198, 215, 227, 233, 237, 259, 262, 282, 326, 359, 403, 445, 484, 562, 843, 901, 1638, 1638, 3662, 3662, 3744, 3749]}, "(0, 0, ζ)": {"ζ = 0": [0, 0, 0, 46, 58, 59, 65, 69, 70, 71, 78, 81, 88, 98, 102, 107, 117, 123, 137, 141, 146, 179, 181, 200, 216, 225, 237, 240, 258, 259, 292, 337, 345, 405, 448, 495, 558, 839, 901, 1638, 1639, 3662, 3663, 3744, 3745], "ζ = 1/4*": [15, 18, 30, 49, 55, 59, 63, 65, 69, 70, 74, 83, 89, 98, 102, 107, 115, 126, 135, 141, 146, 177, 183, 200, 216, 226, 238, 239, 257, 259, 290, 339, 345, 406, 448, 495, 558, 839, 901, 1638, 1639, 3662, 3663, 3744, 3745], "ζ = 1/2": [23, 32, 43, 44, 54, 59, 61, 64, 66, 68, 73, 83, 89, 97, 102, 109, 112, 130, 133, 141, 146, 176, 184, 199, 216, 230, 236, 238, 257, 259, 289, 340, 345, 407, 448, 494, 558, 839, 901, 1638, 1639, 3662, 3663, 3744, 3745]}}, "density_of_states": {"bin_width_cm-1": 200, "percent_of_modes": [52, 21, 9, 0, 4, 0, 0, 0, 4, 0, 0, 0, 0, 0, 0, 0, 0, 0, 9]}, "mean_frequency_cm-1": 587, "mean_frequency_by_element_cm-1": {"Rb": 70, "U": 128, "O": 368, "H": 1628, "Cl": 138}, "debye_temperature_of_the_mean_frequency_K": 1126, "widest_gap_cm-1": 2017, "branch_groups": [{"branches": 21, "range_cm-1": [0, 148], "kinetic_energy_percent": {"Cl": 38, "Rb": 28, "O": 21, "U": 11}}, {"branches": 2, "range_cm-1": [176, 186], "kinetic_energy_percent": {"O": 78}}, {"branches": 1, "range_cm-1": [198, 204], "kinetic_energy_percent": {"O": 75, "Cl": 22}}, {"branches": 7, "range_cm-1": [215, 296], "kinetic_energy_percent": {"Cl": 52, "O": 39}}, {"branches": 2, "range_cm-1": [318, 364], "kinetic_energy_percent": {"H": 88}}, {"branches": 1, "range_cm-1": [402, 412], "kinetic_energy_percent": {"H": 98}}, {"branches": 1, "range_cm-1": [425, 457], "kinetic_energy_percent": {"H": 93}}, {"branches": 1, "range_cm-1": [483, 510], "kinetic_energy_percent": {"H": 96}}, {"branches": 1, "range_cm-1": [558, 567], "kinetic_energy_percent": {"H": 93}}, {"branches": 1, "range_cm-1": [827, 844], "kinetic_energy_percent": {"O": 99}}, {"branches": 1, "range_cm-1": [901, 936], "kinetic_energy_percent": {"O": 87, "U": 12}}, {"branches": 2, "range_cm-1": [1636, 1644], "kinetic_energy_percent": {"H": 93}}, {"branches": 2, "range_cm-1": [3661, 3668], "kinetic_energy_percent": {"H": 96}}, {"branches": 2, "range_cm-1": [3743, 3755], "kinetic_energy_percent": {"H": 93}}], "zero_point_energy_meV_per_atom": 109.2, "vibrational_free_energy_meV_per_atom": {"50 K": 108, "100 K": 103, "200 K": 84, "298 K": 56, "600 K": -64, "1000 K": -276}, "vibrational_entropy_J_per_K_mol_atoms": {"50 K": 5.6, "100 K": 12.8, "200 K": 23.5, "298 K": 30.8, "600 K": 45.0, "1000 K": 56.1}, "isochoric_heat_capacity_J_per_K_mol_atoms": {"50 K": 7.9, "100 K": 13.0, "200 K": 17.4, "298 K": 19.2, "600 K": 21.2, "1000 K": 22.3}, "isochoric_specific_heat_at_298_K_J_per_g_K": 0.464, "mean_on_site_force_constant_N_per_m": {"Rb": 31, "U": 714, "O": 413, "H": 286, "Cl": 53}, "rms_displacement_along_one_axis_at_298_K_Å": {"Rb": 0.194, "U": 0.161, "O": 0.208, "H": 0.293, "Cl": 0.208}, "rms_displacement_along_one_axis_at_0_K_Å": {"Rb": 0.059, "U": 0.039, "O": 0.083, "H": 0.177, "Cl": 0.072}, "rms_displacement_by_axis_at_298_K_Å": {"Rb": {"a": 0.208, "b": 0.207, "c": 0.174}, "U": {"a": 0.158, "b": 0.174, "c": 0.15}, "O": {"a": 0.202, "b": 0.219, "c": 0.195}, "H": {"a": 0.308, "b": 0.293, "c": 0.282}, "Cl": {"a": 0.24, "b": 0.218, "c": 0.18}}}, "ground_state": {"method": "r²SCAN", "program": "dft", "energy_above_hull_meV_per_atom": 0, "magnetic_order": "none"}, "notes_on_the_results": {"notes": ["The zone's boundary is listed only where a wave doubles the cell. The softest mode there has 46% of its kinetic energy on U, 23% on Cl and 21% on Rb."]}, "run_times": {"this_property": ["r²SCAN single point, 49 runs (15 atoms, 4×4×4 k-mesh): 25 to 29 s each on 4 vCPUs (AMD EPYC), summing to 23 min.", "r²SCAN single point, 168 runs (30 atoms, 32 k-points): 9 to 24 s each on 16 vCPUs, summing to 43 min.", "r²SCAN DFPT permittivity and Born charges with their ground state (15 atoms, 60 k-points, 96-point k-mesh for the field's response in a reduced basis, 288-point k-mesh for the sum of the electric susceptibility): 2.5 min on 16 vCPUs (AMD EPYC).", "phonopy, phonon spectrum and thermal properties from given force constants (15 atoms): 15 s on 4 vCPUs (Intel Xeon).", "phonopy, phonon density of states from given force constants (15 atoms): 6 s on 4 vCPUs (Intel Xeon).", "phonopy, phonon dispersion from given force constants (15 atoms): 1 s on 4 vCPUs (Intel Xeon).", "Together these used 14 vCPU-hours."]}}